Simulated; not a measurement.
{"formula": "CaGe(PO4)2", "space_group": "C2/m", "property": "large polarons", "method": {"name": "r²SCAN, by Fröhlich's model and Feynman's solution of it, from the band masses, the Born charges and the vibrations at Γ", "program": "dft", "known_error": "In our tests on six simple semiconductors and halides, the electrons' coupling lay within 20% of the value that follows from measurements in five (listed by Devreese, arXiv:cond-mat/0004497) and was half of it in CuCl (whose measured phonon we took from memory), and holes, edges of d or f bands and compounds of Pb, Bi or Po weren't tested."}, "notes": ["Masses are in electron masses, at the polar phonons' energy from each band edge, and α is the Fröhlich coupling. The model leaves out short-range forces, which can trap a carrier whatever its α.", "Here k is in the reciprocal vectors of the cell that is given.", "The remaining notes are on the crystal's structure and ground state.", "A measured crystal that otherwise matches it is reported with a distortion to a lower symmetry, which the calculated one lacks.", "The gap in r²SCAN is typically 20 to 30% too narrow, by our tests."], "caution": "Some of these results are doubtful; see the notes after them.", "values": {"electron_frohlich_coupling": null, "electron_polaron_binding_meV": null, "electron_polaron_mass_m_e": null, "hole_frohlich_coupling": null, "hole_polaron_binding_meV": null, "hole_polaron_mass_m_e": null, "mean_longitudinal_polar_phonon_meV": null}, "structure": {"cell": {"a": 7.742, "b": 5.112, "c": 6.992, "beta": 92.7}, "sites": [["Ca", "2a", 0, 0, 0], ["Ge", "2c", 0, 0, 0.5], ["P", "4i", 0.3635, 0, 0.7167], ["O", "4i", 0.2338, 0, 0.5452], ["O", "4i", 0.2937, 0, 0.913], ["O", "8j", 0.0208, 0.2514, 0.3021]], "relaxed_in": "r²SCAN", "starting_structure": "a calculated one from the Open Quantum Materials Database"}, "ground_state": {"method": "r²SCAN", "program": "dft", "energy_above_hull_meV_per_atom": 0, "magnetic_order": "none"}, "notes_on_the_results": {"notes": ["A polar vibration is so soft that the coupling depends on small errors in the forces. The lowest polar one lies at 23 cm⁻¹, and its kinetic energy is 62% Ca and 35% O. Adding (2.5 meV)² to the square of each vibration's energy changes the coupling by more than our limit of 8%.", "ε∞ is 2.87 and ε₀ is too large to be sure of, and 1/ε∞ − 1/ε₀, as a mean over directions, is 0.304. The longitudinal polar modes that screen most lie between 6 and 148 meV. One mean stands for them only roughly. Of all this, only ε∞ counts as a value.", "Electrons, at Γ: the conductivity mass is 0.68, and α uses ⟨√m⟩² = 0.70. Summed over the polar modes, α is 5.69, and with a mean phonon of 37 meV the length √(ħ/2mω) is 12.1 Å. The polaron is bound by 234 meV, and its mass is 4.8. The polaron's binding and mass are unsure, since so strongly coupled a carrier may well trap itself and hop, which a large polaron's model doesn't describe. Another valley at the zone-boundary point k = (1, 0, 0), 0.07 eV further from the gap, is left out. None of these numbers for the electrons counts as a value, since they rest on that soft vibration.", "Holes, at the zone-boundary point k = (1, 0, 0): the conductivity mass is 1.8, and α uses ⟨√m⟩² = 2.2. Summed over the polar modes, α is 10.04, and with a mean phonon of 37 meV the length √(ħ/2mω) is 6.8 Å. The polaron is bound by 506 meV, and its mass is 610. With the band's anisotropy, the coupling is taken to add to the polaron's mass as α = 12.44 would in a round band. By direction and band, the masses run from about 1.2 to 12 or more, so one mass stands for them only roughly. The polaron's binding and mass are unsure, since so strongly coupled a carrier may well trap itself and hop, which a large polaron's model doesn't describe. None of these numbers for the holes counts as a value, since they rest on that soft vibration, and since in r²SCAN another valley at a point near k = (0, 0, 0.5), or a flat stretch of the band, lies within 0.05 eV of their edge, and the model leaves that out.", "The lowest vibration at Γ, at 23 cm⁻¹, is too near zero to tell whether the crystal would distort."]}, "run_times": {"this_property": ["r²SCAN DFPT Γ-point phonons, permittivity and Born charges with their ground state (12 atoms, 75 k-points, further k-points of its own for the field's response): 23 s on 16 vCPUs (Intel Xeon).", "r²SCAN single point with band energies, 7 runs (12 atoms, 75 k-points): from 8 s (bands at 5 k-points) to 14 s (bands at 105 k-points) on 4 vCPUs (Intel Xeon), summing to 73 s.", "Together these used 11 vCPU-minutes."]}}